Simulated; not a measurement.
{"formula": "PtSiSb", "space_group": "Pbca", "property": "point defect", "of": {"defect": "N on Sb's site"}, "method": {"name": "r²SCAN supercell at one k-point, searched from several starting structures in PBEsol, corrected for its size, and set against HSE06's band edges", "program": "VASP 6.6.1, with our DFT code for the band edges and the permittivity, and pydefect 0.10.1 for the correction", "known_error": "This sort of defect wasn't checked systematically, but donors' levels deeper than 0.1 eV were 0.4 eV from measured ones on average, and anion vacancies' 0.6 eV; formation energies were 0.5 eV off for Schottky and Frenkel pairs, nearly all in halides, and a like calculation of neutral oxygen vacancies was 0.8 eV off."}, "notes": ["Charges from +2 to −2 were calculated, in a supercell of 96 atoms whose images lie 12.8 Å apart. There, at one mean-value k-point, away from Γ, VASP relaxed 17 defect structures with PBEsol, and then, with r²SCAN, the best at each charge that the defect held. A relaxation stops, often at its first step in the second functional, once it is predicted to gain under 4 meV more in the first or 8 meV in the second, and that gain is counted. One that runs out of steps may have up to 50 meV left. The size correction (after Kumagai and Oba) uses a static permittivity of 27 to 30 by axis, from our DFT code's perturbation theory with r²SCAN. That functional gives this crystal a direct gap of only 0.39 eV, so the permittivity is a rough one, from a coarse k-mesh that avoids the points of high symmetry.", "N₂ is taken as no richer than at 1000 K and 1 bar, and all else is at 0 K.", "An electron that might trap itself beside it wasn't sought. Only the nearest neighbours are listed, so longer bonds may be left out."], "caution": "Some of these results are doubtful; see the notes after them.", "values": {"host_band_gap_eV": 0.38, "stable_charges": [0, -1], "further_charges_may_be_stable": true, "transition_levels": [{"charges": "0/-1", "above_valence_band_eV": null, "below_conduction_band_eV": null}], "formation_energy_with_fermi_level_at_valence_band_top_eV": {"0": null, "-1": 5.07, "-2": 5.48}, "formation_energy_with_fermi_level_in_mid_gap_eV": 4.87, "growth_for_these_energies": {"favours_the_defect": "most", "chemical_potentials_from_elements_at_0_K_eV": {"N": -2.14, "Sb": -0.18}, "in_equilibrium_with": ["solid PtSb₂ from the Materials Project", "solid PtSi from the Materials Project", "solid Si₃N₄ from the Materials Project"]}, "unpaired_electrons": {"-1": 1}}, "structure": {"cell": {"a": 6.358, "b": 6.375, "c": 11.552}, "sites": [["Pt", "8c", 0.0114, 0.1188, 0.1064], ["Si", "8c", 0.1449, 0.7344, 0.5739], ["Sb", "8c", 0.1161, 0.0066, 0.3271]], "relaxed_in": "r²SCAN", "starting_structure": "a measured one from the Crystallography Open Database"}, "ground_state": {"method": "r²SCAN", "program": "our DFT code", "energy_above_hull_meV_per_atom": 0, "magnetic_order": "none"}, "notes_on_the_results": {"notes": ["Aligned by the mean electrostatic potential, HSE06's valence-band top lies 0.17 eV below r²SCAN's, and its conduction-band bottom level with r²SCAN's, whose gap is 0.21 eV with the supercell's settings. These values leave out spin–orbit coupling, which widens the ground state's gap by 0.02 eV. Unless it is said below, a deep level stays put while those edges move, so its depth changes by that edge's shift.", "The level (0/−1) isn't given: a further hole may well be held like the one before it, but this method can't show how deeply. It isn't known whether the defect can turn positive.", "At a charge of −1, with one unpaired electron, it has 2 Si at 1.78 Å and 2 Pt at 2.55 to 2.85 Å, where Sb had 1 Si at 2.61 Å and 3 Pt at 2.72 Å (of which 1 Pt is now 3.72 Å away), and lies 1.0 Å off the site, and one Si atom has moved 0.9 Å towards the defect's site.", "These further numbers aren't settled. By r²SCAN's own states, at 0, −1 and −2, (0/−1) lies 0.11 eV inside the valence band. A carrier in a wide orbital is counted from its band edge there, and moves with it from r²SCAN to HSE06. The energy of so spread a hole depends on the cell. At its one k-point, the perfect crystal's highest filled level lies 0.22 eV below the valence-band top.", "These numbers aren't settled, and are only for information. With the Fermi level at the valence-band top, the formation energy came out at 5.06 eV or less at a charge of 0. A bound isn't a run's energy, but that of the next charge with a weakly bound carrier added.", "The remaining notes are on the crystal's structure and ground state.", "The ground state's band edges weren't searched for again with spin–orbit coupling, so its gap with that may be too wide.", "Without spin–orbit coupling, a narrow gap in r²SCAN of a compound of Sb, Te, Hg or Tl can be too wide as well as too narrow."]}, "run_times": {"this_property": ["Our DFT code, r²SCAN single point (24 atoms, 18 k-points): 10 s on 4 vCPUs (AMD EPYC).", "Our DFT code, HSE06 single point with band energies, 3 runs (24 atoms, 54 k-points): from 5.7 min (bands at 14 k-points) to 9.5 min (bands at 15 k-points) on 32 vCPUs (AMD EPYC), summing to 22 min.", "Our DFT code, r²SCAN single point with band energies (24 atoms, 75 k-points, bands at 4 k-points): 38 s on 4 vCPUs (AMD EPYC).", "Our DFT code, r²SCAN DFPT permittivity and Born charges with their ground state (24 atoms, 18 k-points): 25 min on 4 vCPUs (AMD EPYC).", "Our DFT code, r²SCAN DFPT Γ-point phonons with their ground state (24 atoms, 18 k-points): 31 min on 16 vCPUs (AMD EPYC).", "pydefect, finite-size charge corrections, 16 runs: 2 to 3 s each on 4 vCPUs (AMD EPYC), summing to 39 s.", "Its runs, timed or not, include those on the perfect crystal, and any on an element, but not those behind its hull of competing phases."]}}